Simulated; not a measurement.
{"formula": "TlHS4", "space_group": "P-1", "property": "orbital make-up of the electronic states", "method": {"name": "r²SCAN+rVV10, with Löwdin's projections of the states", "program": "our DFT code", "known_error": "In our tests on 61 crystals, our DFT code and VASP agreed within 0.05 eV on a centre and 1 point on a share nine times in ten, but another choice of orbitals often changes a share by 10 to 60% of itself, and typically moves a centre by 0.1 eV, or by 0.3 for an early metal's d and 0.7 for a metal's p."}, "notes": ["Our DFT code projects the states on free atoms' orbitals, made orthogonal by Löwdin's method, and our own script averages over energy, so counts and shares are approximate.", "A shell's centre is the mean energy of the middle 80% of its filled states, over all its element's atoms, and its marks are the means around their 10% and 90% points. Its count includes its share of the bonds, so a formally empty shell has one too.", "Energies are from the valence-band top, and states are counted down to −12 eV, or −17 for Tl 6s, Tl 6p and S 3p. A shell may have gaps between its marks, so its centre is a mean and needn't be a level. Weight in a distant band can pull a mark far out, and the centre too.", "The shares of the highest filled and the lowest empty state are means over any states that are degenerate with them. Those within 0.3 eV can differ, since a flatter band nearby can outweigh that state.", "The rest of the states lies in shells that aren't named, such as most elements' outer s, or in no orbital, as between the atoms.", "These states are calculated without spin–orbit coupling, which would split Tl 6p.", "The remaining notes are on the crystal's structure and ground state.", "The gap in r²SCAN+rVV10 is typically 20 to 30% too narrow, by our tests."], "caution": "The crystal's structure or ground state is in some doubt; see the notes after the results.", "structure": {"cell": {"a": 5.842, "b": 6.462, "c": 9.324, "alpha": 79.46, "beta": 77.22, "gamma": 57.38}, "sites": [["Tl", "2i", 0.2651, 0.274, 0.2931], ["H", "2i", 0.0992, 0.8444, 0.142], ["S", "2i", 0.1781, 0.1652, 0.6396], ["S", "2i", 0.3116, 0.8676, 0.0606], ["S", "2i", 0.4119, 0.3198, 0.6265], ["S", "2i", 0.3812, 0.4268, 0.828]], "relaxed_in": "r²SCAN+rVV10", "starting_structure": "a calculated one from the Alexandria database"}, "values": {"filled_shells": {"Tl 6s": {"electrons_per_atom": 2.0, "centre_eV": -4.1, "lower_mark_eV": -6.1, "upper_mark_eV": -1.2}, "Tl 6p": {"electrons_per_atom": 0.9, "centre_eV": null, "lower_mark_eV": null, "upper_mark_eV": -0.5}, "H 1s": {"electrons_per_atom": 0.6, "centre_eV": -6.07, "lower_mark_eV": -9.3, "upper_mark_eV": -2.6}, "S 3p": {"electrons_per_atom": 4.2, "centre_eV": -3.51, "lower_mark_eV": -8.6, "upper_mark_eV": -0.6}}, "shares_within_0.3_eV_of_the_valence_band_top_percent": {"S 3p": 86, "Tl 6s": 6, "Tl 6p": 5, "the rest": 4}, "shares_within_0.3_eV_of_the_conduction_band_bottom_percent": {"S 3p": 67, "Tl 6p": 13, "H 1s": 1, "the rest": 19}, "shares_of_the_highest_filled_state_percent": {"S 3p": 94, "Tl 6p": 2, "Tl 6s": 1, "the rest": 3}, "shares_of_the_lowest_empty_state_percent": {"S 3p": 59, "Tl 6p": 23, "H 1s": 1, "the rest": 17}}, "ground_state": {"method": "r²SCAN+rVV10", "program": "our DFT code", "energy_above_hull_meV_per_atom": 49, "magnetic_order": "none"}, "notes_on_the_results": {"notes": ["Part of Tl 6p lies far down, among the s bands, which pull its lower mark down to −15.2 eV, and can pull its centre too, which comes out at −4.25 eV, so neither is given as a value.", "The remaining notes are on the crystal's structure and ground state.", "The crystal's relaxation moved far from the starting structure."]}, "run_times": {"this_property": ["Our DFT code, r²SCAN+rVV10 single point with density of states (12 atoms, 75 k-points, 660-point k-mesh for the density of states): 44 s on 16 vCPUs (Intel Xeon)."]}}